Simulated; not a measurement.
{"formula": "ScZr3Pd4", "space_group": "I4/mmm", "property": "electric field gradients and quadrupole couplings", "method": {"name": "r²SCAN", "program": "our DFT code", "known_error": "In our tests on 74 crystals, none a known magnet or with a U, 83 quadrupole couplings lay typically 10% from the measured ones, but small ones can be far off, and in four salts with nearly degenerate d orbitals Fe's Mössbauer splittings were mostly 1.6 to 3 times too large."}, "notes": ["The gradients are for atoms at rest. Vzz is the tensor's principal value of largest size. A coupling is the size of eQVzz/h, for the isotope's tabulated quadrupole moment Q (Stone, IAEA, INDC(NDS)-0833, 2021). A site's number counts its element's sites in the structure's order.", "The gradient at Pd is what is left of large parts that cancel. In our repeats of gradients over 0.3 × 10²¹ V/m² that passed our other checks, our DFT code's and VASP's sizes differed by over a quarter at 3 of 36 sites of Pd and 12 of 55 of Pt.", "The gradients are those of the magnetic state, whose order, uneven filling of the orbitals or slight distortion can give a site a gradient or an asymmetry that the structure's symmetry forbids. Where it makes a site's atoms differ, the largest is given. An NQR line leaves out the hyperfine field of that order, which would split it."], "caution": "Some of these results are doubtful; see the notes after them.", "structure": {"cell": {"a": 4.587, "c": 14.015}, "sites": [["Sc", "2a", 0, 0, 0], ["Zr", "2b", 0, 0, 0.5], ["Zr", "4e", 0, 0, 0.2474], ["Pd", "8g", 0, 0.5, 0.1156]], "relaxed_in": "r²SCAN", "starting_structure": "a calculated one from the Alexandria database"}, "values": {"sites": {"Sc": {"Vzz_1e21_V_per_m2": 0.46, "asymmetry": 0.0, "Vzz_axis": "along c", "isotope": "45Sc", "quadrupole_coupling_size_MHz": 2.44, "highest_NQR_line_MHz": 0.523}, "Zr1": {"Vzz_1e21_V_per_m2": null}, "Zr2": {"Vzz_1e21_V_per_m2": -0.75, "asymmetry": 0.0, "isotope": "91Zr", "quadrupole_coupling_size_MHz": 3.2, "highest_NQR_line_MHz": 0.96}, "Pd": {"Vzz_1e21_V_per_m2": -1.36, "asymmetry": 0.52, "isotope": "105Pd", "quadrupole_coupling_size_MHz": 21.8, "highest_NQR_line_MHz": 6.24}}}, "ground_state": {"method": "r²SCAN", "program": "our DFT code", "energy_above_hull_meV_per_atom": 77, "magnetic_order": "antiferromagnetic", "kind_of_order_is_decided_in_this_method": false}, "notes_on_the_results": {"notes": ["In 10²¹ V/m², Vzz comes out as −0.29 (asymmetry 0.00) at Zr1. That isn't given as a value, since it changes much with the k-points.", "At Zr2 and Pd, a coarser mesh of k-points may change the gradient by up to a quarter, or by 0.04 × 10²¹ V/m² where it is small.", "The remaining notes are on the crystal's structure and ground state.", "The magnetic order is undecided, since the lowest states are too close to rank with confidence. DFT often gives a metal weak moments that the real one lacks, so this one's may not be real."]}, "run_times": {"this_property": ["Our DFT code, r²SCAN single point with electric field gradients, 2 runs (16 atoms, spin-polarised): 31 s (324 k-points) and 43 s (600 k-points) on 16 vCPUs (AMD EPYC)."]}}